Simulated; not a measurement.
{"formula": "LaSi", "space_group": "Pnma", "property": "relaxed structure and ground state", "method": {"name": "HSEsol", "program": "dft", "in_general": "The crystal is relaxed with density functional theory in a plane-wave PAW code, using HSEsol, a hybrid of PBEsol with a quarter of exact exchange at short range, with spin. DFT starts from a learned potential's guess (PET-MAD or PET-OMat) where that lies near the starting structure, and from the starting structure too where the guess goes far. A few collinear magnetic orders are tried wherever a moment survives, and the relaxation keeps the starting symmetry unless such an order lowers it. All this is at 0 K, for perfectly ordered crystals, without zero-point energy, spin–orbit coupling, a Hubbard U or long-range dispersion forces. Here r²SCAN relaxes each crystal first and searches its magnetic orders. HSEsol then relaxes it again on a coarser k-mesh, and its energy is corrected to the usual mesh by the change that r²SCAN shows between the two. In HSE06, where we tested it, that leaves an error of about 2 meV per atom in an insulator, and up to 20 in a metal. Where both functionals give a crystal no moments and a gap of over 0.15 eV, and r²SCAN shows that the coarser mesh displaces its structure, that is corrected in the same way.", "caveats": ["HSEsol keeps HSE06's screening length, which HSE06's authors chose partly by its agreement with 13 solids' measured band gaps."]}, "notes": ["HSEsol began from r²SCAN's result, and ran on a coarser k-mesh. Its energy is corrected to the usual mesh by the change that r²SCAN shows between the two, which in a metal leaves it uncertain by 5 to 20 meV per atom."], "values": {"volume_Å3_per_atom": 25.05, "density_g_per_cm3": 5.53, "formation_energy_eV_per_atom": -0.85, "band_gap_eV": 0.0, "magnetic_order": "none"}, "structure": {"cell": {"a": 8.394, "b": 3.971, "c": 6.012}, "sites": [["La", "4c", 0.1793, 0.25, 0.1131], ["Si", "4c", 0.0335, 0.25, 0.6171]], "relaxed_in": "HSEsol", "starting_structure": "a measured one from the Crystallography Open Database", "before_relaxation": {"space_group": "Pnma", "cell": {"a": 8.38, "b": 3.99, "c": 6.02}, "sites": [["La", "4c", 0.1801, 0.25, 0.1136], ["Si", "4c", 0.0303, 0.25, 0.6087]]}}, "measured": ["Measured at an unlisted temperature: a = 8.380 Å, b = 3.990 Å and c = 6.020 Å (Raman and Steinfink, Acta Crystallographica 22, 688, 1967; COD 2310388). The relaxed volume is 0.4% smaller. In the measured cell, the relaxed fractional coordinates put every atom within 0.06 Å of its measured place."], "notes_on_the_results": {"notes": ["Relaxed LaSi: space group Pnma, 8 atoms in the primitive cell, 25.05 Å³ per atom, 5.53 g/cm³", "Neighbours: La has 7 Si at 3.12 to 3.28 Å and 8 La (4 at 3.79, 2 at 3.85 and 2 at 3.97 Å). Si has 2 Si at 2.50 Å (105° apart) and 7 La at 3.12 to 3.28 Å.", "Formation energy: −0.850 eV per atom, from double hcp La (space group P6_3/mmc) and Si (space group Fd-3m).", "Magnetism: no moments. r²SCAN gives moments, which didn't survive in HSEsol. Weak ones can be lost as a run starts, so that isn't certain.", "r²SCAN had relaxed the crystal to 25.90 Å³ per atom.", "Band gap (HSEsol): none, so it is a metal."]}, "run_times": {"this_calculation": ["r²SCAN single point, 21 runs: from 6 s (8 atoms, 144 k-points, light settings) to 83 s (16 atoms, 96 k-points, spin-polarised, light settings) on 4 vCPUs, summing to 11 min.", "r²SCAN relaxation, 2 runs (8 atoms, 200 k-points, 5 steps): 11 s and 38 s (spin-polarised) on 4 vCPUs.", "r²SCAN single point (16 atoms, 96 k-points, spin-polarised, light settings): 10 min on 4 vCPUs (Intel Xeon Platinum 8488C).", "HSEsol single point, 3 runs (8 atoms, 72 k-points): from 59 s to 2.6 min (spin-polarised) on 16 vCPUs (Intel Xeon), summing to 5.8 min.", "HSEsol relaxation (8 atoms, 72 k-points, 5 steps): 3.3 min on 16 vCPUs (Intel Xeon).", "Together these used 3.9 vCPU-hours."]}}